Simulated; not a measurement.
{"title": "Sc dissolved in CuAl₂", "series": ["Guests in CuAl₂, on the Al site", "Guests in CuAl₂, on the Cu site", "Sc in intermetallic compounds, on a host atom's site"], "method": "Plane-wave PAW DFT in our DFT code, in a neutral periodic cell of the ideal crystal, of fixed size, at 0 K, with no zero-point energy or spin–orbit coupling. The learned potential PET-MAD-S 1.6 proposed starting structures, and gives none of the values. r²SCAN relaxed them with quicker settings: a 2×2×2 k-mesh, a smearing of 0.2 eV, coarser grids, larger cores for a host's late metals, and plane waves that fade out around 390 eV. r²SCAN's energies are single points at those structures, on a 6×6×5 mesh (interpolated from a coarser one) with that cutoff at 450 eV and a search for lower electronic and magnetic states, and are extrapolated from a smearing of 0.1 eV to none. PBEsol, RPBE and optB86b-vdW gave single points on the coarse mesh, with spin only where r²SCAN has moments and with those structures stretched to each one's own lattice, and take r²SCAN's correction for the mesh.", "definitions": "A solution energy is that of putting one guest atom in the crystal, and is positive where that costs energy. The guest comes from hexagonal close-packed Sc. A removed host atom goes to a reservoir at either of two limits. Each is where the host meets that pure element (face-centred cubic Cu; face-centred cubic Al) or, if that comes first, where the other element's vacancies cost nothing. Each method has its own limits, which are named as in r²SCAN. These are outer bounds, which ignore antisites, the host's other compounds and any that the guest would form. A relaxation volume is by how much the defect would swell the crystal at a fixed shape (which the bulk modulus also assumes), from the cell's pressure. The strain energy is roughly what that swelling would take off the solution energy, and hasn't been taken off. A route's highest saddle includes the making of any vacancy, and so is its activation energy in equilibrium, along its easiest direction. Routes and sites that aren't listed aren't compared, and may be lower.", "known_errors": "These solution energies haven't been checked against measurements. In compounds, activation energies were on average 51% off the measured ones, and 9 of 10 were too high. That misses our mark for the values. In tests, a final mesh 1.6 times as dense moved 9 solution energies by 0.03 eV on average (0.9% of their size, and 0.06 eV at most). Cells of twice the size moved 15 solution energies by 0.05 eV on average (1.4% of their size, and 0.19 eV at most). VASP in our DFT code's place moved 9 solution energies by 0.01 eV on average (0.3% of their size, and 0.03 eV at most).", "host": {"name": "CuAl₂", "structure": "the θ phase", "space_group": "I4/mcm (140)", "r²SCAN lattice constants, Å": [6.001, 6.001, 4.801], "r²SCAN bulk modulus, GPa": 114, "supercell": "96 sites, at least 12 Å from their images", "formation energy, eV per atom": {"r²SCAN": -0.16, "PBEsol": -0.17, "RPBE": -0.15, "optB86b-vdW": -0.16}, "r²SCAN mean Bader charges, e": {"Cu": -2.1, "Al": 1.06}, "r²SCAN chemical potentials, in eV from the pure elements'": {"Cu-rich": {"Cu": 0.0, "Al": -0.24}, "Al-rich": {"Cu": -0.48, "Al": 0.0}}}, "sites": {"on the Cu site": {"solution energy, eV": {"against pure Cu": {"r²SCAN": 1.7, "PBEsol": 1.57, "RPBE": 1.33, "optB86b-vdW": 1.3}, "Cu-rich": {"r²SCAN": 1.7, "PBEsol": 1.57, "RPBE": 1.33, "optB86b-vdW": 1.3}, "Al-rich": {"r²SCAN": 1.22, "PBEsol": 1.05, "RPBE": 0.88, "optB86b-vdW": 0.82}}, "agreement": "r²SCAN, PBEsol, RPBE and optB86b-vdW put its value against pure Cu from 1.30 to 1.70 eV, a spread of 24% of r²SCAN's value.", "in r²SCAN": {"guest's nearest atoms' distances, Å": {"Cu": [2.55, 2.55, 3.27], "Al": [2.63, 2.63, 2.69, 2.69, 2.87, 2.87, 3.06, 3.06]}, "guest's moment, μB": 0.0, "relaxation volume, Å³": 18.7, "those distances in the perfect crystal, Å": {"Cu": [2.4, 2.4], "Al": [2.56, 2.56, 2.56, 2.56, 2.56, 2.56, 2.56, 2.56]}, "guest's distance from the site, Å": 0.75, "largest move of a host atom, Å": 0.7, "strain energy of the fixed cell, eV": 0.09, "atoms around the guest (x y z from it, Å)": "Cu -0.50 -0.47 -2.46; Cu -0.47 -0.50 2.46; Al 1.96 0.33 1.73; Al 0.33 1.96 -1.73; Al 1.58 -1.72 -1.33; Al -1.72 1.58 1.33; Al 0.47 -2.57 1.19; Al -2.57 0.47 -1.19; Al -1.40 -2.46 -1.16; Al -2.46 -1.40 1.16; Cu 2.31 2.31 0.00"}}, "on the Al site": {"solution energy, eV": {"against pure Al": {"r²SCAN": -0.84, "PBEsol": -0.69, "RPBE": -0.71, "optB86b-vdW": -0.77}, "Cu-rich": {"r²SCAN": -1.08, "PBEsol": -0.95, "RPBE": -0.94, "optB86b-vdW": -1.01}, "Al-rich": {"r²SCAN": -0.84, "PBEsol": -0.69, "RPBE": -0.71, "optB86b-vdW": -0.77}}, "agreement": "r²SCAN, PBEsol, RPBE and optB86b-vdW put its value against pure Al from -0.84 to -0.69 eV, a spread of 18% of r²SCAN's value.", "in r²SCAN": {"guest's nearest atoms' distances, Å": {"Cu": [2.74, 2.74, 2.74, 2.74], "Al": [2.87, 2.96, 2.96, 2.96, 2.96, 3.04, 3.04, 3.1, 3.1, 3.48, 3.48]}, "guest's moment, μB": 0.0, "relaxation volume, Å³": 7.2, "those distances in the perfect crystal, Å": {"Cu": [2.56, 2.56, 2.56, 2.56], "Al": [2.7, 2.85, 2.85, 3.07, 3.07, 3.07, 3.07, 3.19, 3.19, 3.19, 3.19]}, "guest's distance from the site, Å": 0.37, "largest move of a host atom, Å": 0.54, "strain energy of the fixed cell, eV": 0.01, "atoms around the guest (x y z from it, Å)": "Cu 2.35 0.73 -1.21; Cu -0.73 -2.35 1.21; Cu 2.35 0.73 1.21; Cu -0.73 -2.35 -1.21; Al -2.03 2.03 0.00; Al -1.63 -0.28 -2.45; Al 0.28 1.63 -2.45; Al -1.63 -0.28 2.45; Al 0.28 1.63 2.45; Al 1.33 -1.33 2.38; Al 1.33 -1.33 -2.38; Al -2.77 -1.40 0.00; Al 1.40 2.77 0.00; Al 3.22 -1.32 0.00; Al 1.32 -3.22 0.00"}}}, "compared": {"Cu-rich": {"lowest of these sites": {"r²SCAN": "Al site", "PBEsol": "Al site", "RPBE": "Al site", "optB86b-vdW": "Al site"}, "each route's highest saddle over the guest on its lowest site, or in a pair with a vacancy where that lies lower, eV": {"by Al vacancies": {"r²SCAN": 1.67, "PBEsol": 1.72, "RPBE": 1.57, "optB86b-vdW": 1.62}}, "such a pair's depth under the lowest site, with its vacancy paid for and with no clusters, eV": {"on Al sites": {"r²SCAN": 0.1, "PBEsol": -0.06, "RPBE": 0.0, "optB86b-vdW": -0.07}}}, "Al-rich": {"lowest of these sites": {"r²SCAN": "Al site", "PBEsol": "Al site", "RPBE": "Al site", "optB86b-vdW": "Al site"}, "each route's highest saddle over the guest on its lowest site, eV": {"by Al vacancies": {"r²SCAN": 1.81, "PBEsol": 1.98, "RPBE": 1.8, "optB86b-vdW": 1.86}}}}, "run_times": ["r²SCAN relaxation of the perfect supercell, in our DFT code (96 atoms): 31 s on 16 vCPUs (AMD EPYC).", "r²SCAN single points at the full cutoff, on the fine mesh with a search for lower electronic states, and on the coarse mesh, in our DFT code (96 atoms): 420 s on 16 vCPUs (AMD EPYC).", "single points in PBEsol, RPBE, optB86b-vdW, in our DFT code (96 atoms): 53 s on 8 vCPUs (AMD EPYC).", "relaxations of a reference crystal or molecule in each functional, in our DFT code, 8 runs (1 to 6 atoms): 5 to 119 s each on 8 vCPUs (AMD EPYC).", "a search for single sites' forms with the learned potential PET-MAD-S 1.6, which only proposes structures, 2 runs (96 atoms): 101 to 149 s each on 4 vCPUs (AMD EPYC).", "r²SCAN relaxations of one site, in our DFT code, 2 runs (96 atoms): 31 to 91 s each on 8 vCPUs (AMD EPYC).", "r²SCAN single points at the full cutoff, on the fine mesh with a search for lower electronic states, and on the coarse mesh, in our DFT code, 2 runs (96 atoms): 28 to 32 s each on one H100.", "single points in PBEsol, RPBE, optB86b-vdW, in our DFT code, 2 runs (96 atoms): 11 to 15 s each on one H100."]}